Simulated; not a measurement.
{"material": "amorphous La₀.₇Al₀.₃O₀.₉₁N₀.₃₉ on monolayer MoTe₂", "family": "amorphous insulators on monolayer channels", "design": {"channel": "MoTe2", "host": "La", "guest": "Al", "share": 0.3, "nitrogen": 0.3}, "what": "one periodic stack of amorphous La₀.₇Al₀.₃O₀.₉₁N₀.₃₉ and monolayer MoTe₂, with two interfaces", "formula": "Al18La42Mo12H8N24O58Te24", "method": "A stack is periodic, with one perfect trigonal prismatic sheet of 12 formula units between the two faces of a film of the insulator. The film was melted and quenched alone by the learned potential PET-MAD, with every mass set to 25 u, and four hydrogens on each face, which extra anions balance (two H₂O in an oxide). Restraints kept it within 21 Å, the anions apart, and each hydrogen on an anion near its face. That potential, with D3's dispersion, laid the sheet on the film and set the stack's height. Then r²SCAN+rVV10 relaxed its atoms for up to about eight steps at Γ, and r²SCAN at one other k-point lined up the sheet and the film's middle by the potentials at their atoms. The insulator's edges are medians over 6 cells of the glass alone, which PET-MAD quenched and r²SCAN relaxed. They are from PBE0 with 1/ε∞ of exact exchange, in one snapshot of PET-MAD's zero-point and 300 K vibrations. The sheet is cut from the 2H crystal, as r²SCAN+rVV10 relaxes that. Its edges are the free sheet's in HSE06, each moved as spin–orbit coupling moves r²SCAN's. The code is our DFT code, but for the crystal, the spin–orbit shifts and the glass's ε∞, which are VASP's.", "check_against_measurements": {"summary": "This method failed its check, against 20 barriers for holes by photoemission on MoS₂ and WS₂ of one or more layers. A change of insulator was 1.31 eV off (root mean square), where 0.5 was allowed and predicting no change gives 1.28. The values were 1.0 eV off, and the worst, one each of TiO₂ and ZnO, 2.5 eV. Three changes of channel on silica were 0.95 eV off, against 0.57. Six conduction edges by internal photoemission were from 0.4 eV too low to 1.4 eV too high. These figures are from before hydrogen was tethered to the anions in the melt. The channel's gap, which the barrier for electrons subtracts, is unchecked, as are the density, the permittivity and the bonds.", "properties": {}}, "caveats": ["The barriers rest on the dipoles of the film's faces, which the potential and the assumed amount of hydrogen set, and the standard errors leave that out. The potential feels no long-range field, and nothing keeps a film unpolarised. So a stack's barriers are for the film's middle, between faces whose own can differ by 2 eV. An insulator that is grown on a sheet may meet it quite differently, and its screening of the sheet's gap isn't included.", "A stack has a gap if r²SCAN gives it over 0.3 eV at its one k-point. The others are averaged in, and the mean is unsound if they are the majority.", "By our own rule, a cell is partly crystallised if its cations' strongest Bragg peak is over half a perfect crystal's. Glassy ones have 0.15 to 0.4 of it, and some lie between.", "The hybrid's gaps of these glasses can miss those of real films by about 2 eV either way. Silica's is 9.9 eV against a measured 8.9 (Afanas'ev and Stesmans, 2000).", "The quick quench leaves defects in some films, such as molecules of water, or silicon with under four anions."], "this_stack": {"electron_barrier_ev": null, "hole_barrier_ev": null, "r2scan_gap_at_one_k_point_ev": 0.062}, "mean_of_all_stacks": {"electron_barrier_ev": null, "hole_barrier_ev": null, "percent_with_a_gap": 25.0}, "partly_crystallised": false, "strongest_bragg_peak_of_the_cations": 0.164, "closest_pair_across_without_hydrogen": {"atoms": "Te–N", "angstrom": 3.16}, "hydrogens_on_no_anion": 0, "oxygens_with_two_or_more_hydrogens": 0, "quench_ps": 15.0, "structure_from_learned_potential": {"lattice_angstrom": [[12.271, 0.0, 0.0], [-6.135, 10.627, 0.0], [0.0, 0.0, 26.358]], "sites_fractional": [["Mo", 0.1479, 0.6695, 0.0641], ["Te", 0.8144, 0.3322, 0.9966], ["Te", 0.815, 0.3336, 0.1359], ["Mo", 0.3192, 0.0033, 0.0655], ["Te", 0.9788, 0.6653, 0.9972], ["Te", 0.9817, 0.6664, 0.1333], ["Mo", 0.1484, 0.1688, 0.0658], ["Te", 0.8094, 0.8316, 1.0], ["Te", 0.8118, 0.8313, 0.1337], ["Mo", 0.3169, 0.5043, 0.0646], ["Te", 0.9808, 0.1662, 0.9973], ["Te", 0.9817, 0.1691, 0.1336], ["Mo", 0.4806, 0.831, 0.0657], ["Te", 0.1473, 0.4996, 0.997], ["Te", 0.149, 0.5049, 0.1314], ["Mo", 0.4834, 0.3333, 0.0651], ["Te", 0.149, 0.0, 0.0001], ["Te", 0.1503, 0.0011, 0.133], ["Mo", 0.6426, 0.6636, 0.0663], ["Te", 0.3153, 0.3348, 0.9971], ["Te", 0.3187, 0.3385, 0.1315], ["Mo", 0.8144, 0.0014, 0.0669], ["Te", 0.4813, 0.6666, 0.9956], ["Te", 0.4792, 0.6665, 0.1348], ["Mo", 0.6495, 0.1692, 0.0669], ["Te", 0.3165, 0.8348, 0.9963], ["Te", 0.3139, 0.8345, 0.1319], ["Mo", 0.8148, 0.4978, 0.0658], ["Te", 0.4846, 0.168, 0.9971], ["Te", 0.4821, 0.1682, 0.1346], ["Mo", 0.9797, 0.8322, 0.0661], ["Te", 0.6489, 0.5007, 0.9973], ["Te", 0.6485, 0.4988, 0.1335], ["Mo", 0.9794, 0.3335, 0.0654], ["Te", 0.6474, 0.0004, 0.9994], ["Te", 0.6459, 0.9995, 0.1347], ["Al", 0.7488, 0.632, 0.5947], ["La", 0.6632, 0.2418, 0.5049], ["Al", 0.414, 0.1229, 0.3019], ["La", 0.0944, 0.4367, 0.7644], ["Al", 0.2769, 0.4873, 0.4039], ["La", 0.2432, 0.4686, 0.5329], ["O", 0.3508, 0.9912, 0.3461], ["La", 0.2333, 0.1796, 0.367], ["La", 0.3906, 0.7944, 0.4954], ["N", 0.7217, 0.5775, 0.5287], ["La", 0.4969, 0.1204, 0.7507], ["La", 0.846, 0.5976, 0.3758], ["N", 0.3435, 0.4143, 0.6714], ["Al", 0.4594, 0.5813, 0.6802], ["N", 0.1366, 0.2703, 0.7638], ["O", 0.2988, 0.6015, 0.3531], ["La", 0.477, 0.6053, 0.8235], ["O", 0.3683, 0.947, 0.6956], ["N", 0.2308, 0.5811, 0.4492], ["O", 0.4488, 0.6248, 0.5226], ["O", 0.9631, 0.6749, 0.8404], ["Al", 0.5412, 0.2705, 0.4072], ["O", 0.5638, 0.3414, 0.7644], ["O", 0.4842, 0.2639, 0.4704], ["La", 0.9599, 0.515, 0.6344], ["N", 0.8949, 0.2768, 0.3642], ["La", 0.1723, 0.205, 0.2427], ["O", 0.5031, 0.9272, 0.7773], ["O", 0.7459, 0.8731, 0.6581], ["O", 0.092, 0.636, 0.7683], ["O", 0.551, 0.1461, 0.8404], ["O", 0.9847, 0.9884, 0.2434], ["Al", 0.692, 0.9685, 0.5155], ["Al", 0.2642, 0.6584, 0.6281], ["N", 0.5427, 0.1172, 0.2706], ["N", 0.4137, 0.7026, 0.6623], ["Al", 0.0104, 0.2216, 0.3671], ["La", 0.7327, 0.2692, 0.3062], ["La", 0.9789, 0.0564, 0.7529], ["O", 0.291, 0.7555, 0.5742], ["N", 0.5462, 0.2031, 0.5824], ["La", 0.2004, 0.9896, 0.69], ["O", 0.5714, 0.7978, 0.8676], ["O", 0.0359, 0.8429, 0.7532], ["O", 0.7601, 0.2953, 0.7562], ["O", 0.556, 0.9335, 0.5524], ["La", 0.7976, 0.2797, 0.846], ["Al", 0.9028, 0.2407, 0.5495], ["O", 0.2721, 0.8423, 0.8472], ["O", 0.1518, 0.6791, 0.6628], ["N", 0.9003, 0.7342, 0.6251], ["O", 0.0596, 0.1603, 0.3164], ["La", 0.139, 0.6239, 0.8616], ["La", 0.0976, 0.8016, 0.5647], ["La", 0.5083, 0.3101, 0.8626], ["N", 0.1046, 0.6967, 0.3728], ["O", 0.1415, 0.3883, 0.2426], ["O", 0.4344, 0.515, 0.4061], ["O", 0.1661, 0.4959, 0.6095], ["O", 0.7577, 0.7388, 0.3837], ["La", 0.1643, 0.8356, 0.3032], ["Al", 0.8585, 0.565, 0.5049], ["N", 0.7606, 0.8825, 0.5446], ["O", 0.6666, 0.1414, 0.6697], ["O", 0.3939, 0.1947, 0.6806], ["La", 0.5398, 0.472, 0.3251], ["N", 0.1528, 0.3215, 0.4065], ["O", 0.7493, 0.067, 0.8726], ["La", 0.1215, 0.2984, 0.6549], ["O", 0.9517, 0.3398, 0.6848], ["O", 0.8197, 0.3044, 0.5848], ["O", 0.2512, 0.9861, 0.6024], ["O", 0.2807, 0.9192, 0.4986], ["La", 0.3025, 0.7543, 0.7429], ["N", 0.3761, 0.3814, 0.8355], ["O", 0.5492, 0.6457, 0.7364], ["N", 0.9719, 0.8649, 0.8986], ["O", 0.9341, 0.6924, 0.4599], ["La", 0.9264, 0.9588, 0.6026], ["La", 0.7664, 0.7075, 0.7067], ["O", 0.3759, 0.8337, 0.4085], ["La", 0.9098, 0.9265, 0.3293], ["N", 0.0176, 0.3907, 0.8447], ["O", 0.0296, 0.3449, 0.5083], ["Al", 0.7934, 0.577, 0.8322], ["N", 0.5851, 0.1478, 0.4089], ["O", 0.7334, 0.4275, 0.8606], ["La", 0.1578, 0.2689, 0.8562], ["La", 0.7454, 0.0805, 0.4083], ["La", 0.5205, 0.4752, 0.4811], ["O", 0.0905, 0.9425, 0.3577], ["N", 0.8154, 0.5698, 0.7584], ["La", 0.4746, 0.3553, 0.6232], ["O", 0.8236, 0.431, 0.468], ["N", 0.5786, 0.9453, 0.3414], ["Al", 0.4736, 0.9882, 0.3809], ["N", 0.3571, 0.806, 0.264], ["Al", 0.8058, 0.2213, 0.7094], ["O", 0.9288, 0.7349, 0.2976], ["O", 0.701, 0.6449, 0.8464], ["La", 0.576, 0.7537, 0.5912], ["O", 0.988, 0.1816, 0.5829], ["O", 0.2873, 0.0841, 0.7718], ["La", 0.1335, 0.8782, 0.4359], ["La", 0.642, 0.901, 0.7243], ["N", 0.285, 0.6073, 0.8077], ["O", 0.2151, 0.1077, 0.4471], ["O", 0.0781, 0.0867, 0.6706], ["La", 0.4411, 0.9848, 0.6134], ["La", 0.5458, 0.7494, 0.3772], ["La", 0.0024, 0.4305, 0.4349], ["La", 0.0451, 0.1415, 0.4783], ["La", 0.7872, 0.8639, 0.8584], ["La", 0.3339, 0.5761, 0.2683], ["O", 0.7195, 0.3912, 0.6661], ["La", 0.347, 0.3051, 0.7482], ["O", 0.5308, 0.6498, 0.3013], ["Al", 0.4996, 0.9529, 0.2832], ["O", 0.7812, 0.8647, 0.7701], ["O", 0.3408, 0.3806, 0.2902], ["La", 0.3139, 0.1239, 0.5244], ["La", 0.4943, 0.9327, 0.8636], ["La", 0.8222, 0.8094, 0.476], ["O", 0.2724, 0.1029, 0.2777], ["O", 0.7341, 0.4507, 0.3103], ["O", 0.9707, 0.5822, 0.551], ["O", 0.455, 0.2479, 0.3489], ["N", 0.7887, 0.136, 0.5009], ["O", 0.0232, 0.0566, 0.8361], ["O", 0.6243, 0.8801, 0.4564], ["Al", 0.716, 0.4091, 0.7364], ["La", 0.1507, 0.9436, 0.8375], ["Al", 0.2401, 0.6834, 0.3925], ["O", 0.2819, 0.1423, 0.8866], ["O", 0.3415, 0.3348, 0.5419], ["N", 0.6061, 0.5906, 0.6348], ["N", 0.9308, 0.0594, 0.4052], ["Al", 0.9821, 0.6845, 0.7723], ["O", 0.8173, 0.1025, 0.7396], ["N", 0.0271, 0.9375, 0.5166], ["O", 0.6265, 0.441, 0.4054], ["Al", 0.6829, 0.2583, 0.6248], ["H", 0.9558, 0.9273, 0.2165], ["H", 0.8773, 0.6771, 0.2714], ["H", 0.3388, 0.813, 0.2265], ["H", 0.0697, 0.3848, 0.227], ["H", 0.2669, 0.1153, 0.9216], ["H", 0.9975, 0.9363, 0.9239], ["H", 0.9552, 0.7871, 0.9184], ["H", 0.7669, 0.0705, 0.9085]]}, "structure_after_r2scan": {"lattice_angstrom": [[12.271, 0.0, 0.0], [-6.135, 10.627, 0.0], [0.0, 0.0, 26.358]], "sites_fractional": [["Mo", 0.1329, 0.713, 0.0699], ["Te", 0.7992, 0.3747, 0.0027], ["Te", 0.7988, 0.3739, 0.1405], ["Mo", 0.3083, 0.047, 0.0683], ["Te", 0.9618, 0.703, 0.0034], ["Te", 0.9654, 0.7088, 0.1392], ["Mo", 0.1306, 0.2144, 0.0704], ["Te", 0.7965, 0.8751, 0.0013], ["Te", 0.7944, 0.8729, 0.138], ["Mo", 0.2991, 0.5461, 0.069], ["Te", 0.9654, 0.2106, 0.0013], ["Te", 0.9631, 0.2076, 0.1396], ["Mo", 0.4619, 0.8735, 0.07], ["Te", 0.13, 0.5434, 0.0022], ["Te", 0.133, 0.5464, 0.1378], ["Mo", 0.4671, 0.3746, 0.0687], ["Te", 0.1318, 0.0447, 0.0051], ["Te", 0.1352, 0.0412, 0.1336], ["Mo", 0.6297, 0.7084, 0.0687], ["Te", 0.2986, 0.3774, 0.0011], ["Te", 0.3039, 0.3818, 0.1356], ["Mo", 0.8008, 0.0423, 0.0699], ["Te", 0.464, 0.7099, 0.0001], ["Te", 0.4657, 0.7094, 0.1377], ["Mo", 0.6317, 0.2111, 0.0714], ["Te", 0.299, 0.8764, 0.0001], ["Te", 0.2989, 0.8799, 0.1377], ["Mo", 0.798, 0.5392, 0.0717], ["Te", 0.472, 0.2126, 0.0003], ["Te", 0.4662, 0.211, 0.1396], ["Mo", 0.9589, 0.87, 0.0699], ["Te", 0.6346, 0.5422, 0.0012], ["Te", 0.6302, 0.5421, 0.1379], ["Mo", 0.9652, 0.3744, 0.071], ["Te", 0.6306, 0.043, 0.0037], ["Te", 0.6314, 0.0408, 0.1382], ["Al", 0.7512, 0.622, 0.593], ["La", 0.6646, 0.2282, 0.5032], ["Al", 0.4177, 0.118, 0.2959], ["La", 0.0985, 0.4228, 0.762], ["Al", 0.2844, 0.4819, 0.4019], ["La", 0.2486, 0.4626, 0.5317], ["O", 0.3653, 0.9789, 0.3349], ["La", 0.2396, 0.176, 0.3651], ["La", 0.3961, 0.7866, 0.4929], ["N", 0.7263, 0.5669, 0.5272], ["La", 0.5022, 0.1081, 0.748], ["La", 0.8529, 0.5909, 0.3749], ["N", 0.3467, 0.4026, 0.6705], ["Al", 0.4648, 0.5703, 0.6779], ["N", 0.1397, 0.2573, 0.7646], ["O", 0.3079, 0.5979, 0.3513], ["La", 0.4894, 0.5974, 0.8221], ["O", 0.3702, 0.9336, 0.6945], ["N", 0.2383, 0.5754, 0.4468], ["O", 0.4565, 0.6175, 0.5212], ["O", 0.9655, 0.6629, 0.84], ["Al", 0.544, 0.2612, 0.406], ["O", 0.5678, 0.3299, 0.7639], ["O", 0.488, 0.2557, 0.4693], ["La", 0.9637, 0.5004, 0.6328], ["N", 0.8999, 0.2712, 0.3612], ["La", 0.1757, 0.2054, 0.2421], ["O", 0.5018, 0.9122, 0.7769], ["O", 0.7515, 0.8661, 0.6579], ["O", 0.0947, 0.6237, 0.7684], ["O", 0.5593, 0.1332, 0.8398], ["O", 0.9832, 0.9837, 0.2406], ["Al", 0.6975, 0.9615, 0.5126], ["Al", 0.2677, 0.647, 0.6274], ["N", 0.5457, 0.1092, 0.2644], ["N", 0.4167, 0.692, 0.6624], ["Al", 0.0151, 0.2158, 0.3659], ["La", 0.7299, 0.2609, 0.3072], ["La", 0.9781, 0.0459, 0.7516], ["O", 0.2987, 0.7426, 0.573], ["N", 0.549, 0.1925, 0.5809], ["La", 0.203, 0.9788, 0.6897], ["O", 0.5786, 0.7874, 0.8677], ["O", 0.0405, 0.8316, 0.753], ["O", 0.7658, 0.2868, 0.755], ["O", 0.5625, 0.9317, 0.549], ["La", 0.7996, 0.2621, 0.8435], ["Al", 0.908, 0.2314, 0.547], ["O", 0.2733, 0.8298, 0.8509], ["O", 0.1552, 0.6677, 0.6619], ["N", 0.9031, 0.7277, 0.6226], ["O", 0.064, 0.1582, 0.3141], ["La", 0.1383, 0.6107, 0.8602], ["La", 0.0983, 0.7893, 0.5627], ["La", 0.5096, 0.2939, 0.859], ["N", 0.1056, 0.684, 0.3695], ["O", 0.1415, 0.3912, 0.2382], ["O", 0.4408, 0.507, 0.404], ["O", 0.1678, 0.485, 0.6089], ["O", 0.7659, 0.7333, 0.3828], ["La", 0.1635, 0.8177, 0.2997], ["Al", 0.8619, 0.5531, 0.5035], ["N", 0.7639, 0.8741, 0.5426], ["O", 0.6686, 0.1289, 0.6694], ["O", 0.3993, 0.1834, 0.6804], ["La", 0.5474, 0.4643, 0.3233], ["N", 0.1587, 0.3166, 0.4042], ["O", 0.755, 0.0564, 0.8781], ["La", 0.1262, 0.2862, 0.6516], ["O", 0.9546, 0.3219, 0.6836], ["O", 0.8227, 0.29, 0.5837], ["O", 0.2494, 0.9748, 0.602], ["O", 0.2863, 0.9117, 0.499], ["La", 0.3046, 0.7431, 0.7411], ["N", 0.3808, 0.3733, 0.836], ["O", 0.5536, 0.6319, 0.7347], ["N", 0.9787, 0.8493, 0.9024], ["O", 0.9418, 0.6833, 0.4601], ["La", 0.9311, 0.9497, 0.6008], ["La", 0.773, 0.699, 0.7055], ["O", 0.3701, 0.8294, 0.4075], ["La", 0.9194, 0.9204, 0.3284], ["N", 0.0252, 0.3769, 0.8437], ["O", 0.0353, 0.3397, 0.5076], ["Al", 0.7958, 0.5624, 0.8317], ["N", 0.5864, 0.1376, 0.4074], ["O", 0.7372, 0.4126, 0.8605], ["La", 0.1578, 0.256, 0.8547], ["La", 0.7504, 0.0733, 0.405], ["La", 0.5247, 0.4663, 0.4807], ["O", 0.1026, 0.9359, 0.3548], ["N", 0.8187, 0.5585, 0.758], ["La", 0.4791, 0.345, 0.622], ["O", 0.8263, 0.4208, 0.4657], ["N", 0.5784, 0.9355, 0.3396], ["Al", 0.4758, 0.9797, 0.3795], ["N", 0.3611, 0.793, 0.2599], ["Al", 0.8077, 0.2084, 0.7089], ["O", 0.9308, 0.7261, 0.2948], ["O", 0.7066, 0.6331, 0.8474], ["La", 0.5803, 0.7497, 0.5909], ["O", 0.9941, 0.1712, 0.5793], ["O", 0.2948, 0.0744, 0.7732], ["La", 0.1411, 0.8719, 0.4347], ["La", 0.6432, 0.8871, 0.7246], ["N", 0.2893, 0.5944, 0.8077], ["O", 0.2208, 0.0994, 0.4443], ["O", 0.0817, 0.0766, 0.6699], ["La", 0.4408, 0.9728, 0.6111], ["La", 0.5551, 0.742, 0.3749], ["La", 0.008, 0.4234, 0.4334], ["La", 0.049, 0.1332, 0.4768], ["La", 0.7961, 0.856, 0.8591], ["La", 0.3429, 0.5714, 0.2669], ["O", 0.7234, 0.3788, 0.665], ["La", 0.351, 0.2948, 0.7466], ["O", 0.5402, 0.6426, 0.2987], ["Al", 0.4904, 0.9437, 0.2839], ["O", 0.7826, 0.8515, 0.771], ["O", 0.3461, 0.3745, 0.2881], ["La", 0.314, 0.1143, 0.5239], ["La", 0.4965, 0.919, 0.8626], ["La", 0.8264, 0.7978, 0.4757], ["O", 0.2774, 0.1037, 0.2736], ["O", 0.7411, 0.4489, 0.3075], ["O", 0.973, 0.5685, 0.5499], ["O", 0.4619, 0.237, 0.3461], ["N", 0.7985, 0.1282, 0.4968], ["O", 0.0208, 0.0406, 0.8353], ["O", 0.6267, 0.8742, 0.4537], ["Al", 0.7198, 0.3985, 0.7352], ["La", 0.154, 0.9331, 0.8371], ["Al", 0.2438, 0.6757, 0.3902], ["O", 0.2847, 0.128, 0.8881], ["O", 0.3432, 0.3259, 0.5402], ["N", 0.609, 0.5823, 0.6329], ["N", 0.9382, 0.0532, 0.4024], ["Al", 0.985, 0.6728, 0.7718], ["O", 0.8145, 0.0923, 0.7436], ["N", 0.0354, 0.9314, 0.5147], ["O", 0.6313, 0.4307, 0.4033], ["Al", 0.6858, 0.2453, 0.6235], ["H", 0.9682, 0.912, 0.2205], ["H", 0.8735, 0.6603, 0.2721], ["H", 0.3461, 0.8022, 0.2223], ["H", 0.067, 0.3754, 0.2569], ["H", 0.2593, 0.0978, 0.9223], ["H", 0.9927, 0.8959, 0.9357], ["H", 0.9516, 0.7579, 0.9098], ["H", 0.7688, 0.0594, 0.9142]]}, "definitions": "The barrier for holes is the channel's valence edge less the insulator's, and that for electrons is the insulator's conduction edge less the channel's. By our own rule, the glass's valence edge passes over one filled level for every 20 anions, which in oxides usually puts it 0.2 to 0.7 eV under the highest, and with nitrogen can put it further. Its conduction edge passes over up to as many empty levels that are spread over fewer than ten atoms.", "notes_on_the_results": {"why_null": "Most of this design's stacks have no gap, so charge can cross their interfaces and pin the line-up. The mean barriers are left null, as are those of each stack with no gap."}, "run_times": ["r²SCAN and HSE06 on the channel in our DFT code, 2 runs (3 to 12 atoms): 17 to 235 s each on 16 vCPUs (AMD EPYC, Intel Xeon).", "melt, quench and vibrations of the glass with PET-MAD, 6 runs (99 atoms): 1,739 to 2,345 s each on 4 vCPUs (AMD EPYC).", "r²SCAN relaxation of the glass in our DFT code, 6 runs (99 atoms): 188 to 431 s each on 16 vCPUs (AMD EPYC).", "levels of the glass in our DFT code, once with HSE06 and twice with dielectric-dependent PBE0, 6 runs (99 atoms): 230 to 363 s each on 16 vCPUs (AMD EPYC).", "melt and quench of the film with PET-MAD, 16 runs (150 atoms): 1,892 to 2,724 s each on 4 vCPUs (AMD EPYC).", "relaxation of the sheet on the film with PET-MAD and D3, 16 runs (186 atoms): 389 to 907 s each on 4 vCPUs (AMD EPYC).", "r²SCAN+rVV10 relaxation of the stack in our DFT code, 16 runs (186 atoms): 154 to 288 s each on 16 vCPUs (AMD EPYC, Intel Xeon)."]}